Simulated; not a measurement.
{"material": "amorphous SiO₂/largely crystalline HfO₂ with an oxide layer of 50% Ga and 50% Ta", "family": "dipole layers between amorphous silica and largely crystalline hafnia", "design": {"dopant": "Ta", "codopant": "Ga", "share": 50}, "added_cations_1e14_per_cm2": {"Ga": 3.63, "Ta": 3.63}, "method": "Learned potentials made this structure. NEP89 quenched the two films, and PET-MAD relaxed them, and then, with every mass set to 25 u, melted the middle of the stack at 5000 K, held it at 3200 K for 4.5 ps, cooled it to 1400 K in 9 ps and then to 100 K, and relaxed it. r²SCAN at 500 eV (PAW, Γ point, dipole correction) then relaxed it for up to 12 steps, towards 0.12 eV/Å. Atoms tagged 0 stayed where the potentials put them, and those tagged 2 moved as one body. The undoped stacks' and crystalline oxides' values were calculated beforehand in the DFT code, with the same PAW files. A threshold shift is the vacuum step of a blank, which is the same stack with a layer of HfO₂, less this stack's.", "check_against_measurements": "This method missed its check: for six elements, differences between mean shifts were 0.32 V off, where 0.25 was allowed and predicting no change gives 0.44. That supports a large change's direction, and not its size. The other quantities are unchecked. No measured shift was compared for Ga.", "limits": "There is no silicon channel, gate metal or fixed charge, and the layer was put at the interface by hand. The potentials have no explicit long-range electrostatics. PET-MAD's energies favour large dipoles more than r²SCAN's do, so it probably exaggerates differences between layers. The slab's free faces can set its gap. The melt's height is fixed by an assumed volume for each oxide, which the added thickness mostly repeats.", "note": "This is one small glass. Its step scatters from glass to glass by 0.6 to 1.2 V, depending on the layer, so only the mean of many is a prediction. A state's shares are as the DFT code divides it among the atoms, and another division would give other shares.", "zero_of_the_shifts": "The blank only adds HfO₂ to HfO₂, which should shift nothing, yet its vacuum step lies 0.26 ± 0.05 V from that of the stack with no layer, for an unknown cause. So the zero of these shifts is unsure by about that much, and those from the blank were mostly more negative than the measured ones.", "threshold_shift_of_all_cells_V": {"mean": 0.022, "standard_error": 0.058, "cells": 127, "mean_from_the_stack_with_no_layer": 0.29}, "r2SCAN": {"vacuum_step_hafnia_less_silica_eV": -1.849, "slab_gap_eV": 3.964, "highest_filled_state_shares": {"O": 0.97, "Si": 0.03, "Hf": 0.0, "Ta": 0.0, "Ga": 0.0}, "lowest_empty_state_shares": {"O": 0.41, "Si": 0.02, "Hf": 0.19, "Ta": 0.33, "Ga": 0.06}, "threshold_shift_V": 0.759, "largest_force_left_eV_per_angstrom": 0.106, "dopants": {"Ga": {"effective_coordination_number": 3.91, "oxygen_bond_angstrom": 1.852, "share_of_its_oxygens_on_Si": 0.19, "share_of_its_oxygens_on_Hf": 0.62}, "Ta": {"effective_coordination_number": 4.53, "oxygen_bond_angstrom": 1.9, "share_of_its_oxygens_on_Si": 0.39, "share_of_its_oxygens_on_Hf": 0.33}}, "Si_O_Si_bridges": 40, "oxygens_on_one_Si": 16, "O_O_bonds": 0}, "structure_from_the_learned_potentials": {"cell_angstrom": [10.5, 10.5, 30.0], "elements": "O O O Si O O Si Si O O O O O O Si O O Si Si O O O Si O O Si Si Si Si O O O Si Si O O O O O O O O O Si O Si O O O O O O Si Si Si O Si O Si O Si O O Si O Si Si O O O O O O O Hf Hf O O O Hf O O O Hf O Hf Hf O O O O Hf O Hf O O Hf O Hf O Hf O O Hf O Hf O O O O O O Hf O O O O Hf Hf Hf O O O O O Hf O Hf O O O Hf Hf Hf O O Hf O Hf O O O O O O O Ta O O O O Ta O O O Ta O Ga Ta O Ga O Ga O Ga O O O", "tags": "010101000100110001111001111100000010100001110011001100111000000011110011212111122111122221111111211112222122122221112211222111121211211221221121111111111111111111111111", "positions_angstrom": [[1.491, 1.993, 9.109], [2.308, 3.543, 10.897], [9.067, 2.102, 5.603], [4.866, 8.911, 12.12], [9.126, 8.83, 7.76], [2.059, 7.547, 14.059], [10.117, 4.784, 8.484], [3.852, 3.66, 6.772], [1.049, 8.034, 7.827], [5.022, 8.348, 10.608], [8.272, 7.332, 5.76], [5.706, 0.946, 8.33], [7.312, 2.279, 9.853], [0.364, 10.088, 9.431], [5.2, 6.271, 7.386], [8.322, 10.027, 5.565], [3.523, 3.583, 8.332], [0.654, 1.027, 10.113], [10.33, 3.202, 14.336], [0.968, 3.983, 13.484], [8.408, 9.44, 12.709], [2.605, 4.09, 5.859], [10.39, 8.672, 8.763], [1.547, 1.014, 11.494], [8.408, 3.768, 11.71], [8.371, 2.312, 11.067], [7.388, 10.322, 11.856], [2.574, 3.979, 13.664], [1.323, 4.971, 6.234], [8.034, 4.657, 5.956], [4.728, 7.453, 6.38], [4.507, 6.543, 8.834], [7.152, 0.854, 9.081], [3.943, 8.838, 6.676], [2.55, 7.692, 10.444], [4.949, 4.838, 6.682], [0.694, 6.502, 11.942], [9.481, 3.463, 7.78], [6.614, 1.457, 5.884], [8.233, 0.871, 7.862], [0.058, 4.29, 5.494], [7.409, 10.202, 10.204], [3.15, 2.496, 13.162], [3.858, 7.875, 9.53], [1.112, 4.947, 7.862], [1.286, 8.006, 6.215], [9.768, 1.75, 10.515], [3.794, 1.767, 10.425], [4.82, 10.1, 6.25], [6.773, 6.34, 7.647], [10.06, 5.027, 10.063], [9.942, 7.712, 9.979], [9.26, 3.594, 6.163], [5.319, 1.043, 6.739], [2.836, 2.813, 9.524], [3.609, 9.022, 15.98], [2.745, 2.108, 11.664], [9.29, 6.03, 7.845], [9.034, 8.709, 6.136], [0.013, 8.662, 5.486], [8.076, 6.075, 6.764], [2.578, 8.879, 5.826], [1.52, 6.485, 5.737], [8.101, 0.973, 6.239], [5.865, 10.141, 12.351], [7.766, 7.144, 17.681], [9.976, 6.414, 10.931], [0.559, 9.318, 12.508], [3.565, 8.89, 8.255], [4.25, 2.17, 6.343], [3.359, 9.277, 12.446], [7.798, 1.354, 12.244], [6.889, 5.391, 23.807], [6.943, 5.768, 14.696], [4.176, 5.628, 23.907], [4.591, 8.99, 20.147], [7.998, 5.477, 17.464], [8.346, 10.045, 19.11], [10.497, 7.231, 20.662], [4.293, 1.725, 23.946], [8.2, 0.276, 23.949], [0.144, 0.997, 17.928], [4.976, 3.738, 20.043], [9.499, 8.889, 20.28], [10.175, 1.722, 13.686], [6.958, 7.318, 23.121], [1.394, 3.584, 22.338], [5.255, 7.341, 24.34], [10.474, 3.508, 23.926], [0.497, 10.19, 20.641], [7.608, 4.086, 20.696], [1.36, 6.908, 18.957], [0.072, 5.4, 18.906], [5.323, 8.215, 15.468], [8.113, 1.319, 21.351], [5.131, 4.685, 17.033], [9.551, 9.099, 23.742], [5.185, 7.155, 20.012], [4.041, 5.595, 20.247], [2.794, 1.084, 20.054], [7.204, 1.184, 19.472], [8.017, 8.076, 24.514], [8.304, 6.201, 21.976], [9.167, 5.128, 23.501], [5.684, 1.975, 22.514], [9.317, 10.082, 17.165], [2.707, 2.135, 22.865], [4.887, 5.415, 22.092], [8.165, 7.229, 19.285], [2.322, 5.041, 23.344], [2.971, 0.017, 24.106], [8.476, 9.032, 22.032], [6.378, 3.897, 22.359], [4.34, 6.452, 15.25], [3.344, 9.5, 21.77], [2.404, 6.586, 20.88], [10.25, 6.788, 23.987], [4.166, 8.955, 23.576], [4.46, 0.248, 17.102], [3.221, 5.37, 16.573], [4.624, 3.676, 24.421], [5.484, 0.036, 24.067], [8.012, 3.315, 23.405], [1.764, 6.903, 16.8], [0.201, 8.797, 18.437], [9.057, 5.508, 20.195], [3.058, 5.764, 18.539], [9.378, 1.82, 23.284], [2.52, 0.715, 17.223], [0.199, 0.37, 23.894], [2.752, 8.73, 19.139], [9.881, 10.298, 13.811], [6.82, 0.135, 22.441], [1.559, 10.315, 18.942], [8.556, 0.154, 15.332], [2.87, 7.368, 23.802], [1.68, 0.239, 22.373], [5.078, 1.73, 18.38], [1.286, 6.846, 22.595], [5.791, 8.789, 22.173], [0.34, 1.904, 21.87], [10.432, 4.989, 21.833], [0.828, 8.815, 22.71], [5.932, 0.114, 20.489], [8.999, 4.16, 14.251], [7.777, 1.225, 17.517], [7.866, 5.057, 12.933], [6.836, 2.979, 15.553], [5.778, 10.457, 15.591], [2.561, 3.288, 17.841], [8.626, 8.216, 16.868], [1.815, 8.029, 12.29], [5.184, 9.478, 18.279], [6.289, 7.312, 16.972], [0.373, 9.565, 15.547], [6.762, 4.709, 16.222], [8.629, 6.408, 11.898], [7.15, 1.212, 15.784], [3.549, 2.678, 19.355], [3.268, 5.225, 12.926], [4.811, 5.968, 13.43], [6.068, 5.033, 12.478], [1.808, 8.362, 15.662], [0.216, 3.029, 15.895], [1.298, 2.177, 17.005], [2.521, 3.796, 20.598], [5.335, 7.815, 13.324], [2.869, 3.967, 15.256]]}, "structure_after_r2SCAN": {"cell_angstrom": [10.5, 10.5, 30.0], "elements": "O O O Si O O Si Si O O O O O O Si O O Si Si O O O Si O O Si Si Si Si O O O Si Si O O O O O O O O O Si O Si O O O O O O Si Si Si O Si O Si O Si O O Si O Si Si O O O O O O O Hf Hf O O O Hf O O O Hf O Hf Hf O O O O Hf O Hf O O Hf O Hf O Hf O O Hf O Hf O O O O O O Hf O O O O Hf Hf Hf O O O O O Hf O Hf O O O Hf Hf Hf O O Hf O Hf O O O O O O O Ta O O O O Ta O O O Ta O Ga Ta O Ga O Ga O Ga O O O", "tags": "010101000100110001111001111100000010100001110011001100111000000011110011212111122111122221111111211112222122122221112211222111121211211221221121111111111111111111111111", "positions_angstrom": [[1.491, 1.993, 9.109], [2.318, 3.529, 10.906], [9.067, 2.102, 5.603], [4.922, 8.86, 12.134], [9.126, 8.83, 7.76], [2.118, 7.474, 14.08], [10.117, 4.784, 8.484], [3.852, 3.66, 6.772], [1.049, 8.034, 7.827], [5.054, 8.34, 10.604], [8.272, 7.332, 5.76], [5.706, 0.946, 8.33], [7.326, 2.293, 9.835], [0.362, 10.086, 9.43], [5.2, 6.271, 7.386], [8.322, 10.027, 5.565], [3.523, 3.583, 8.332], [0.654, 1.021, 10.114], [10.39, 3.16, 14.375], [1.019, 3.962, 13.531], [8.483, 9.51, 12.721], [2.605, 4.09, 5.859], [10.39, 8.672, 8.763], [1.552, 0.994, 11.494], [8.469, 3.769, 11.72], [8.372, 2.32, 11.061], [7.417, 10.347, 11.873], [2.626, 3.937, 13.69], [1.323, 4.971, 6.234], [8.034, 4.657, 5.956], [4.728, 7.453, 6.38], [4.507, 6.543, 8.834], [7.152, 0.854, 9.081], [3.943, 8.838, 6.676], [2.578, 7.691, 10.448], [4.949, 4.838, 6.682], [0.764, 6.448, 11.923], [9.481, 3.463, 7.78], [6.614, 1.457, 5.884], [8.233, 0.871, 7.862], [0.058, 4.29, 5.494], [7.422, 10.218, 10.218], [3.167, 2.451, 13.164], [3.878, 7.88, 9.529], [1.112, 4.947, 7.862], [1.286, 8.006, 6.215], [9.768, 1.732, 10.532], [3.8, 1.757, 10.42], [4.82, 10.1, 6.25], [6.773, 6.34, 7.647], [10.063, 5.021, 10.063], [9.969, 7.704, 9.989], [9.26, 3.594, 6.163], [5.319, 1.043, 6.739], [2.841, 2.807, 9.525], [3.712, 8.942, 16.015], [2.754, 2.088, 11.662], [9.29, 6.03, 7.845], [9.034, 8.709, 6.136], [0.013, 8.662, 5.486], [8.076, 6.075, 6.764], [2.578, 8.879, 5.826], [1.52, 6.485, 5.737], [8.101, 0.973, 6.239], [5.912, 10.091, 12.387], [7.859, 7.072, 17.728], [10.019, 6.404, 10.94], [0.615, 9.261, 12.534], [3.565, 8.89, 8.255], [4.25, 2.17, 6.343], [3.417, 9.218, 12.482], [7.742, 1.399, 12.236], [7.0, 5.304, 23.86], [7.035, 5.746, 14.75], [4.288, 5.541, 23.96], [4.702, 8.909, 20.202], [8.09, 5.41, 17.505], [8.458, 9.971, 19.16], [10.596, 7.141, 20.716], [4.404, 1.638, 24.0], [8.312, 0.189, 24.002], [0.243, 0.915, 17.976], [5.063, 3.664, 20.057], [9.606, 8.807, 20.327], [10.213, 1.697, 13.691], [7.069, 7.231, 23.174], [1.506, 3.497, 22.391], [5.366, 7.254, 24.393], [10.586, 3.421, 23.979], [0.607, 10.101, 20.696], [7.717, 3.994, 20.744], [1.467, 6.833, 19.004], [0.182, 5.328, 18.945], [5.423, 8.134, 15.488], [8.23, 1.233, 21.413], [5.241, 4.629, 17.033], [9.662, 9.011, 23.795], [5.292, 7.076, 20.068], [4.145, 5.513, 20.297], [2.883, 1.014, 20.124], [7.318, 1.104, 19.534], [8.128, 7.989, 24.567], [8.415, 6.114, 22.029], [9.278, 5.04, 23.554], [5.795, 1.887, 22.567], [9.416, 10.002, 17.221], [2.818, 2.047, 22.918], [4.998, 5.328, 22.145], [8.276, 7.156, 19.33], [2.434, 4.953, 23.397], [3.082, -0.07, 24.159], [8.587, 8.944, 22.085], [6.49, 3.809, 22.412], [4.412, 6.397, 15.275], [3.453, 9.416, 21.827], [2.508, 6.503, 20.929], [10.361, 6.7, 24.04], [4.277, 8.867, 23.629], [4.568, 0.157, 17.137], [3.319, 5.299, 16.617], [4.735, 3.588, 24.474], [5.596, -0.052, 24.12], [8.123, 3.228, 23.458], [1.877, 6.845, 16.845], [0.304, 8.724, 18.493], [9.172, 5.427, 20.246], [3.169, 5.69, 18.584], [9.489, 1.732, 23.337], [2.635, 0.661, 17.291], [0.31, 0.283, 23.947], [2.858, 8.665, 19.204], [9.98, 10.269, 13.853], [6.932, 0.048, 22.494], [1.666, 10.242, 19.0], [8.673, 0.092, 15.385], [2.981, 7.281, 23.855], [1.791, 0.151, 22.426], [5.162, 1.64, 18.428], [1.398, 6.758, 22.648], [5.902, 8.702, 22.226], [0.447, 1.821, 21.926], [10.539, 4.897, 21.882], [0.94, 8.727, 22.763], [6.049, 0.03, 20.542], [9.054, 4.12, 14.311], [7.868, 1.15, 17.568], [7.945, 5.035, 12.968], [6.92, 2.891, 15.587], [5.904, 10.34, 15.644], [2.642, 3.234, 17.869], [8.734, 8.133, 16.912], [1.87, 7.977, 12.312], [5.282, 9.412, 18.337], [6.38, 7.262, 17.021], [0.491, 9.51, 15.572], [6.881, 4.632, 16.241], [8.702, 6.406, 11.952], [7.253, 1.133, 15.832], [3.633, 2.598, 19.38], [3.335, 5.167, 12.938], [4.868, 5.911, 13.46], [6.142, 4.972, 12.546], [1.909, 8.29, 15.688], [0.3, 2.939, 15.922], [1.381, 2.1, 17.053], [2.625, 3.715, 20.647], [5.403, 7.748, 13.318], [2.946, 3.924, 15.274]]}, "run_times": ["melt and quench of 2 cells with the learned potential PET-MAD, 64 runs (168 atoms): 1,980 to 5,431 s each on 4 vCPUs (AMD EPYC, Intel Xeon).", "r²SCAN relaxation, 128 runs (168 atoms): 87 to 1,129 s each on 16 vCPUs (AMD EPYC, Intel Xeon).", "HSE06 single point, 4 runs (168 atoms): 411 to 964 s each on 16 vCPUs (AMD EPYC, Intel Xeon)."]}